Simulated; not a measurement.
{"formula": "V4NiRu5", "space_group": "P4/mmm", "property": "orbital make-up of the electronic states", "method": {"name": "r²SCAN, with Löwdin's projections of the states", "program": "our DFT code", "known_error": "In our tests on 61 crystals, our DFT code and VASP agreed within 0.05 eV on a centre and 1 point on a share nine times in ten, but another choice of orbitals often changes a share by 10 to 60% of itself, and typically moves a centre by 0.1 eV, or by 0.3 for an early metal's d and 0.7 for a metal's p."}, "notes": ["Our DFT code projects the states on free atoms' orbitals, made orthogonal by Löwdin's method, and our own script averages over energy, so counts and shares are approximate.", "A shell's centre is the mean energy of the middle 80% of its filled states, over all its element's atoms, and its marks are the means around their 10% and 90% points. Its count includes its share of the bonds, so a formally empty shell has one too.", "Energies are from the Fermi level, and states are counted down to −12 eV, or −17 for V 3d. A shell may have gaps between its marks, so its centre is a mean and needn't be a level. Weight in a distant band can pull a mark far out, and the centre too.", "Densities of states are of both spins, and are converged to about 5%, except beside narrow peaks and in dips. Those at the Fermi level are averaged over about 0.1 eV, so beside a steep edge they take in its tail.", "The rest of the states lies in shells that aren't named, such as most elements' outer s, or in no orbital, as between the atoms. Most metals' empty p shells aren't projected on, so their neighbours' counts and shares take in part of that weight.", "The remaining notes are on the crystal's structure and ground state.", "r²SCAN can give a metal moments that are too large, or that the real one lacks, and can choose the wrong order."], "values": {"filled_shells": {"V 3d": {"electrons_per_atom": 3.8, "centre_eV": -2.75, "lower_mark_eV": -4.9, "upper_mark_eV": -0.4}, "Ni 3d": {"electrons_per_atom": 8.8, "centre_eV": -1.76, "lower_mark_eV": -4.1, "upper_mark_eV": -0.3}, "Ru 4d": {"electrons_per_atom": 7.3, "centre_eV": -3.39, "lower_mark_eV": -5.1, "upper_mark_eV": -1.2}}, "states_at_the_fermi_level_per_eV_per_atom": 0.78, "mean_states_per_eV_per_atom_in_ranges_from_the_fermi_level": {"−1.5 to 0 eV": 0.9, "−0.3 to 0 eV": 0.95, "0 to 0.3 eV": 0.85, "0 to 1.5 eV": 1.52}, "shares_at_the_fermi_level_percent": {"V 3d": 47, "Ru 4d": 31, "Ni 3d": 14, "the rest": 7}, "states_at_the_fermi_level_per_eV_per_atom_of_its_element": {"V 3d": 0.92, "Ni 3d": 1.12, "Ru 4d": 0.49}}, "structure": {"cell": {"a": 3.013, "c": 14.481}, "sites": [["V", "2g", 0, 0, 0.1849], ["V", "2g", 0, 0, 0.3955], ["Ni", "1a", 0, 0, 0], ["Ru", "1d", 0.5, 0.5, 0.5], ["Ru", "2h", 0.5, 0.5, 0.0972], ["Ru", "2h", 0.5, 0.5, 0.2958]], "relaxed_in": "r²SCAN", "starting_structure": "a calculated one from the Alexandria database"}, "ground_state": {"method": "r²SCAN", "program": "our DFT code", "energy_above_hull_meV_per_atom": 45, "magnetic_order": "ferrimagnetic"}, "notes_on_the_results": {"notes": ["Within 1.5 eV of the Fermi level the density of states, per eV and atom and averaged over about 0.1 eV, is highest (1.96) at +1.15 eV. Within 1.5 eV of the Fermi level it is lowest (0.65) at −1.05 eV."]}, "run_times": {"this_property": ["Our DFT code, r²SCAN single point with density of states (10 atoms, 432 k-points, 2,420-point k-mesh for the density of states, spin-polarised): 60 s on 16 vCPUs (AMD EPYC)."]}}